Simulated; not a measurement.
{"formula": "MgCu4As2", "space_group": "P4_2/mnm", "property": "band gap", "method": {"name": "HSE06, without phonons or spin–orbit coupling", "program": "dft", "known_error": "In our tests HSE06 closed several narrow gaps, of up to 0.3 eV, and an optical one of 0.75 eV. A zero can also be false where the real crystal has a lower symmetry."}, "values": {"band_gap_eV": 0.0}, "structure": {"cell": {"a": 7.307, "c": 3.88}, "sites": [["Mg", "2a", 0, 0, 0], ["Cu", "8i", 0.1562, 0.586, 0], ["As", "4f", 0.2816, 0.2816, 0]], "relaxed_in": "r²SCAN", "starting_structure": "a guess, made by putting other elements into a known structure and scaling its cell"}, "ground_state": {"method": "r²SCAN", "program": "dft", "energy_above_hull_meV_per_atom": 58, "band_gap_eV": 0.0, "magnetic_order": "none"}, "run_times": {"this_property": ["HSE06 single point with band energies (14 atoms, 108 k-points, bands at 7 k-points): 83 s on 16 vCPUs (Intel Xeon)."]}}